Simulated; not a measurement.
{"material": "Fd-3m C(111) on Fm-3m Ag(111)", "what": "A dielectric film's permittivity, and the inverse capacitance of its ideal interface, calculated in r²SCAN+rVV10", "check_against_measurements": "The interface capacitance from this method failed its check against measurements, so it is only an ideal, abrupt interface's and shouldn't be taken for a real device's. On six measured capacitors it did worse than guessing, being about 60 m²/F too low for two of amorphous Al₂O₃, for which sapphire stood in, and from 7 too low to 9 too high for the others. The permittivities were far better than guessing, but also missed the bars that were set beforehand: the static one through a few crystals with soft modes, and the electronic one narrowly.", "cell": {"method": "Both lattices are from r²SCAN+rVV10 in VASP, and the electrode is strained to fit the film. This is the pair's smallest fit, whose faces needn't be those that would grow. The learned potential PET-MAD, with D3's dispersion, relaxed 32 placings and chose the endings and how the two lie. r²SCAN+rVV10 in our DFT code then relaxed the stack to 0.01 eV/Å, within any symmetry that it nearly had, and with the electrode's last 3 Å held where that potential left it. The DFT runs have no spin. It wasn't searched for unstable modes, and nothing tests whether the two would react.", "film": {"bulk_lattice_lengths_A": [3.559, 3.559, 3.559], "atoms": 92, "thickness_between_outer_atoms_A": 22.1, "plane_at_the_interface_before_relaxing": "4 C"}, "electrode": {"bulk_lattice_lengths_A": [4.083, 4.083, 4.083], "atoms": 15, "thickness_between_outer_atoms_A": 9.3, "plane_at_the_interface_before_relaxing": "3 Ag", "strain_in_the_plane": "+0.7% and +0.7%"}, "shortest_distance_across": "2.31 Å, from the electrode's Ag to the film's C"}, "warnings": ["Hydrogen closes the film's outer face."], "with_frozen_ions": {"method": "r²SCAN+rVV10, with electrons and then holes drawn in by a charged sheet over the film. The ions are frozen.", "program": "our DFT code", "no_value": "The gate changed the filling of the film's own levels by more than our limit, which is 2% of the added carriers, with both electrons and holes. That says nothing of a real stack's leakage, since this functional's gaps are too narrow and the levels may belong to the film's cut faces."}, "bulk_crystal": {"method": "The dielectric response of the film's bulk crystal in r²SCAN+rVV10, along the film's normal, at 0 K and in a fixed cell", "program": "our DFT code", "known_error": "Against measurements, the electronic value was 5% too high on average (41 crystals). The static one was a median of 5% off (43), but up to 60% too high where a mode is soft, and over three times too high in rutile.", "pressure_at_this_lattice_GPa": -0.5, "static_permittivity": 5.79, "electronic_permittivity": 5.79}, "structure": {"about": "As relaxed above. The first 92 atoms are the film's.", "cell_in_the_plane_A": [[5.033, 0.0], [-2.516, 4.359]], "symbols": "C C C C C C C C C C C C C C C C C C C C C C H C C C C C C C C C C C C C C C C C C C C C C H C C C C C C C C C C C C C C C C C C C C C C H C C C C C C C C C C C C C C C C C C C C C C H Ag Ag Ag Ag Ag Ag Ag Ag Ag Ag Ag Ag Ag Ag Ag", "positions_A": "0.36 0.00 38.46; 1.61 0.73 37.97; 1.61 0.73 36.42; 0.36 1.46 35.91; 0.36 1.46 34.37; 0.36 0.00 33.86; 0.36 0.00 32.32; 1.61 0.73 31.80; 1.61 0.73 30.26; 0.36 1.46 29.75; 0.36 1.46 28.21; 0.36 0.00 27.69; 0.36 0.00 26.15; 1.61 0.73 25.64; 1.61 0.73 24.10; 0.36 1.46 23.59; 0.36 1.46 22.04; 0.36 0.00 21.53; 0.36 0.00 19.98; 1.62 0.74 19.49; 1.62 0.74 17.88; 0.36 1.46 17.46; 0.36 0.00 39.56; -0.90 2.18 38.46; 0.36 2.91 37.97; 0.36 2.91 36.42; -0.90 3.64 35.91; -0.90 3.64 34.37; -0.90 2.18 33.86; -0.90 2.18 32.32; 0.36 2.91 31.80; 0.36 2.91 30.26; -0.90 3.64 29.75; -0.90 3.64 28.21; -0.90 2.18 27.69; -0.90 2.18 26.15; 0.36 2.91 25.64; 0.36 2.91 24.10; -0.90 3.64 23.59; -0.90 3.64 22.04; -0.90 2.18 21.53; 4.13 2.18 19.98; 0.35 2.91 19.49; 0.34 2.91 17.88; -0.91 3.65 17.46; -0.90 2.18 39.56; 2.87 0.00 38.46; 4.13 0.73 37.97; 4.13 0.73 36.42; 2.87 1.46 35.91; 2.87 1.46 34.37; 2.87 0.00 33.86; 2.87 0.00 32.32; 4.13 0.73 31.80; 4.13 0.73 30.26; 2.87 1.46 29.75; 2.87 1.46 28.21; 2.87 0.00 27.69; 2.87 0.00 26.15; 4.13 0.73 25.64; 4.13 0.73 24.10; 2.87 1.46 23.59; 2.87 1.46 22.04; 2.87 0.00 21.53; 0.36 4.36 19.98; 4.14 0.72 19.49; 4.14 0.72 17.88; 2.89 1.46 17.46; 2.87 0.00 39.56; 1.61 2.18 38.46; 2.87 2.91 37.97; 2.87 2.91 36.42; 1.61 3.64 35.91; 1.61 3.64 34.37; 1.61 2.18 33.86; 1.61 2.18 32.32; 2.87 2.91 31.80; 2.87 2.91 30.26; 1.61 3.64 29.75; 1.61 3.64 28.21; 1.61 2.18 27.69; 1.61 2.18 26.15; 2.87 2.91 25.64; 2.87 2.91 24.10; 1.62 3.64 23.59; 1.62 3.64 22.04; 1.61 2.19 21.53; 1.61 2.19 19.98; 2.87 2.91 19.49; 2.87 2.91 17.89; 1.61 3.62 17.46; 1.61 2.18 39.56; 0.38 1.47 6.00; 1.22 2.92 8.35; -0.46 2.92 10.67; 0.37 1.46 13.01; 1.20 2.91 15.31; 2.89 2.92 6.00; 1.22 0.01 8.35; 4.57 0.01 10.67; 2.89 2.92 12.99; -1.31 4.38 15.31; 2.89 0.02 6.00; 3.73 1.47 8.35; 2.05 1.46 10.67; 2.89 0.01 12.99; 3.73 1.46 15.31"}, "run_times": ["structure search with the learned potential PET-MAD and D3 (107 atoms): 371 s on 16 vCPUs (AMD EPYC).", "r²SCAN+rVV10 relaxation of the stack in our DFT code (107 atoms): 413 s on 16 vCPUs (AMD EPYC).", "r²SCAN+rVV10 gating of the stack with frozen ions in our DFT code, 2 runs (107 atoms): 365 to 394 s each on 16 vCPUs (AMD EPYC).", "r²SCAN+rVV10 dielectric response of the bulk crystal in our DFT code (2 atoms): 11 s on 16 vCPUs (AMD EPYC)."]}